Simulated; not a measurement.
{"formula": "MgMoO4", "space_group": "P2/c", "property": "point defect", "of": {"defect": "interstitial Mo"}, "method": {"name": "r²SCAN supercell at one k-point, searched from several starting structures in PBEsol, corrected for its size, and set against HSE06's band edges", "program": "VASP 6.6.1, with our DFT code for the band edges and the permittivity, and pydefect 0.10.1 for the correction", "known_error": "This sort of defect wasn't checked systematically, but donors' levels deeper than 0.1 eV were 0.4 eV from measured ones on average, and anion vacancies' 0.6 eV; formation energies were 0.5 eV off for Schottky and Frenkel pairs, nearly all in halides, and a like calculation of neutral oxygen vacancies was 0.8 eV off."}, "notes": ["Charges from +6 to 0 were calculated, in a supercell of 96 atoms whose images lie 11.0 Å apart. There, at one mean-value k-point, away from Γ, VASP relaxed 17 defect structures with PBEsol, and then, with r²SCAN, the best at each charge that the defect held. A relaxation stops, often at its first step in the second functional, once it is predicted to gain under 4 meV more in the first or 8 meV in the second, and that gain is counted. One that runs out of steps may have up to 50 meV left. The size correction (after Kumagai and Oba) uses a static permittivity of 11.3 to 19.8 by axis.", "The remaining notes are on the crystal's structure and ground state.", "The gap in r²SCAN is typically 20 to 30% too narrow, by our tests."], "caution": "Some of these results are doubtful; see the notes after them.", "values": {"host_band_gap_eV": 3.95, "stable_charges": [6, 5, 4, 2, 1, 0], "further_charges_may_be_stable": true, "transition_levels": [{"charges": "+6/+5", "above_valence_band_eV": 1.29, "below_conduction_band_eV": 2.66}, {"charges": "+5/+4", "above_valence_band_eV": 1.3, "below_conduction_band_eV": 2.65}, {"charges": "+4/+2", "above_valence_band_eV": 1.95, "below_conduction_band_eV": 1.99}, {"charges": "+2/+1", "above_valence_band_eV": 2.75, "below_conduction_band_eV": 1.2}, {"charges": "+1/0", "above_valence_band_eV": 3.03, "below_conduction_band_eV": 0.92}], "formation_energy_with_fermi_level_at_valence_band_top_eV": {"+6": -10.27, "+5": -8.98, "+4": -7.68, "+3": -5.72, "+2": -3.78, "+1": -1.02, "0": 2.0}, "formation_energy_with_fermi_level_in_mid_gap_eV": 0.17, "growth_for_these_energies": {"favours_the_defect": "most", "chemical_potentials_from_elements_at_0_K_eV": {"Mo": -1.8}, "in_equilibrium_with": ["solid Mg₂Mo₃O₈ from our own calculations"]}, "opposite_growth": {"chemical_potentials_from_elements_at_0_K_eV": {"Mo": -5.67}, "in_equilibrium_with": ["O₂ gas at 1000 K and 1 bar", "solid MgO from the Materials Project"], "adds_to_formation_energy_eV": 3.87}, "unpaired_electrons": {"+6": 0, "+5": 1, "+4": 0, "+2": 0, "+1": 1, "0": 0}, "capture_of_a_carrier": {"charge_before": 4, "captures": "electron", "zero_phonon_line_eV": 1.99, "relaxation_energy_eV": 0.73, "mean_phonon_energy_meV": 48, "huang_rhys_factor": 15.4, "classical_barrier_to_nonradiative_capture_eV": 0.54, "emission_peak_if_radiative_eV": 1.26, "emission_width_at_300_K_eV": 0.52}}, "structure": {"cell": {"a": 4.691, "b": 5.701, "c": 4.884, "beta": 89.98}, "sites": [["Mg", "2e", 0, 0.177, 0.25], ["Mo", "2f", 0.5, 0.6895, 0.25], ["O", "4g", 0.2438, 0.1217, 0.5975], ["O", "4g", 0.2836, 0.3931, 0.0591]], "relaxed_in": "r²SCAN", "starting_structure": "a calculated one from the Materials Cloud three-dimensional crystals database, as copied in the data set Massive Atomic Diversity"}, "ground_state": {"method": "r²SCAN", "program": "our DFT code", "energy_above_hull_meV_per_atom": 6, "magnetic_order": "none"}, "notes_on_the_results": {"notes": ["Aligned by the mean electrostatic potential, HSE06's valence-band top lies 0.74 eV below r²SCAN's, and its conduction-band bottom 0.29 eV above r²SCAN's, whose gap is 2.91 eV with the supercell's settings. Unless it is said below, a deep level stays put while those edges move, so its depth changes by that edge's shift.", "The level (+4/+2) takes more than one electron at once, but there the charge +3 lies 0.01 eV higher, so near that a negative U isn't shown.", "At a charge of +4, it has 6 O at 1.90 to 2.06 Å. At a charge of +5, with one unpaired electron and 74% of the atoms' spin on one Mo, it has 6 O at 1.84 to 2.01 Å. At a charge of +2, it has 6 O at 1.91 to 2.15 Å. At a charge of +6, it has 6 O at 1.79 to 2.03 Å. At a charge of +1, with one unpaired electron and 74% of the atoms' spin on two Mo, it has 6 O at 1.98 to 2.11 Å.", "From its element at 0 K, whatever else that would form, it costs 1.80 eV less.", "At a charge of +4 the defect can capture an electron from the conduction-band bottom, which frees 1.99 eV. The atoms then move, by 3.2 amu^½ Å in mass-weighted distance, and give 0.73 eV to phonons, so the emission peaks at 1.26 eV. Of that relaxation, 0.22 eV is the correction for the cell's size, mostly for the ions' polarisation beyond it. The motion and its forces are only those within the cell. By the forces that set off that motion, the phonons' mean energy is 48 meV, and so the Huang–Rhys factor is 15. That makes the band 0.44 eV wide at half its height in the cold, and 0.52 eV at 300 K. The two states' parabolas cross 0.54 eV up, which is the classical barrier to capture without light. Any error in HSE06's gap passes into these energies. This capture is at the level (+4/+3), 1.96 eV above the valence-band top and 1.99 eV below the conduction-band bottom. That isn't among the levels above, since the state at a charge of +3 misses being stable by 0.01 eV where it comes nearest. In that state, with one unpaired electron and 73% of the atoms' spin on two Mo, it has 6 O at 1.88 to 2.07 Å. Stiff modes rule the phonons' mean energy, so the Huang–Rhys factor is a lower bound. The electron is taken from its band's edge, though by this method it first traps itself in this crystal, by 0.29 eV, which would lower the zero-phonon line by as much. In our tests in GaN, this method's emission peaks were 0.15 to 0.9 eV too low.", "Where Mo has a partly filled d or f shell, its levels are less sure, since r²SCAN misplaces such a shell. No run was made at a negative charge, since the search stops where PBEsol shows no level of the defect's own for more electrons, so such a state isn't ruled out. At a charge of +6 the correction for the cell's size is 6.0 eV. It takes the charge as a point, and hasn't been tested here at so high a charge, so what rests on that state is less sure than usual.", "O₂ is taken as no richer than at 1000 K and 1 bar, and all else is at 0 K. With the Fermi level less than 1.92 eV above the valence-band top its energy is below zero, so it would form until it had pushed the Fermi level back.", "The size correction reaches 6.0 eV, so the energy at a charge of +6, +5, +4 and +3 is less sure. The charge +5 is stable by only 0.01 eV, which is within this method's error, so it may not be stable at all. Its structure at a charge of 0 isn't described here, and may differ by bonds that are broken or made. Each charge's spin was chosen at a k-point that splits degenerate levels, and in PBEsol unless another came close there, so a higher one may be the true one. Only its likeliest places were calculated, so a lower one may have been missed. Only the nearest neighbours are listed, so longer bonds may be left out. In such a compound of Mo, HSE06's gap may be too wide as well as too narrow, and the levels' depths err with it. The edges' error also passes into the formation energies of charged states, and of those with a shallow or localised carrier.", "The remaining notes are on the crystal's structure and ground state.", "The crystal lies 6 meV per atom above another structure of this formula, a measured one (COD 2300504) in space group C2/m."]}, "run_times": {"this_property": ["Our DFT code, r²SCAN single point (12 atoms, 72 k-points): 7 s on 4 vCPUs (AMD EPYC).", "Our DFT code, HSE06 single point with band energies (12 atoms, 72 k-points, bands at 5 k-points): 58 s on 16 vCPUs (AMD EPYC).", "Our DFT code, r²SCAN single point with band energies (12 atoms, 160 k-points, bands at 4 k-points): 10 s on 4 vCPUs (AMD EPYC).", "Our DFT code, r²SCAN DFPT Γ-point phonons, permittivity and Born charges with their ground state (12 atoms, 108 k-points, further k-points of its own for the field's response): 21 s on 16 vCPUs (Intel Xeon).", "pydefect, finite-size charge corrections, 23 runs: 2 to 4 s each on 4 vCPUs, summing to 60 s.", "Its runs, timed or not, include those on the perfect crystal, and any on an element, but not those behind its hull of competing phases."]}}